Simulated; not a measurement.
{"formula": "Co2MnAl", "space_group": "Fm-3m", "property": "pair of antisites", "of": {"defect": "Co and Mn on each other's sites", "charge": 0}, "method": {"name": "r²SCAN supercell, relaxed in a fixed cell", "program": "dft", "known_error": "It wasn't checked against measurement; in seven tests a larger cell changed it by up to 0.34 eV, and may change it by more where the two atoms aren't neighbours or leave their sites."}, "notes": ["Two nearby atoms of unlike elements, from among Al, Co and Mn, were exchanged in a ferromagnetic supercell of 64 atoms that repeats every 9.8 Å, and all atoms were relaxed in the fixed cell.", "The remaining notes are on the crystal's structure and ground state.", "r²SCAN puts the magnetic metals Cr, Fe and Co too low in energy beside many of their compounds, so one that has been made can seem unstable, most of all where that element is among its competing phases.", "r²SCAN can give a metal moments that are too large, or that the real one lacks, and can choose the wrong order."], "structure": {"cell": {"a": 5.661}, "sites": [["Co", "8c", 0.25, 0.25, 0.25], ["Mn", "4a", 0, 0, 0], ["Al", "4b", 0.5, 0.5, 0.5]], "relaxed_in": "r²SCAN", "starting_structure": "a calculated one from the Materials Project"}, "values": {"energy_to_exchange_two_nearby_atoms_eV": 0.04}, "ground_state": {"method": "r²SCAN", "program": "dft", "energy_above_hull_meV_per_atom": 8, "magnetic_order": "ferromagnetic"}, "notes_on_the_results": {"notes": ["The cheapest pair is Co–Mn (2.45 Å), whose exchange takes 0.04 eV.", "The mean distance to the atoms that were nearest to each site goes from 2.45 to 2.53 Å with Mn on Co's site (3 Mn, 1 Co and 4 Al) and from 2.45 to 2.41 Å with Co on Mn's site (1 Mn and 7 Co, which end at 2.32 to 2.53 Å).", "The exchanged atoms' moments: Mn −3.3 μB, against +2.9 on its own site; Co +2.1 μB, against +0.9 on its own site. Each is counted in a sphere whose size follows the atom's shortest bond, so part of a change can come from that. It changes the crystal's net moment by −1.25 μB.", "A learned potential (PET-OMat) gave DFT its first guesses, and found no other low minimum by pushing the atoms around this pair, leaving aside any in which it goes back. Also relaxed: Al–Mn (2.83 Å), 0.54 eV higher. A further pair was relaxed only with that potential, which can't rule out Al–Co (2.45 Å)."]}, "run_times": {"this_property": ["The learned potential PET-OMat, relaxations of a supercell with an antisite pair (64 atoms, 3 defect positions): 26 s on 16 vCPUs (AMD EPYC).", "r²SCAN relaxation in a fixed cell, 4 runs (64 atoms, 3×3×3 k-mesh, spin-polarised): from 78 s (4 steps) to 97 s (5 steps) on 16 vCPUs (AMD EPYC), summing to 5.7 min.", "r²SCAN single point, 4 runs (64 atoms, spin-polarised): from 57 s (3×3×3 k-mesh) to 3.8 min (6×6×6 k-mesh) on 16 vCPUs (AMD EPYC), summing to 6.7 min.", "r²SCAN single point, 2 runs (4 atoms, spin-polarised): 5 s (432 k-points) and 10 s (3,456 k-points) on 4 vCPUs (AMD EPYC).", "Together these used 3.4 vCPU-hours.", "Its runs, timed or not, include those on the perfect crystal."]}}